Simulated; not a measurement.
{"formula": "Ni3Pt3Ga2", "space_group": "Pmmm", "property": "Bader charges", "method": {"name": "r²SCAN, with Bader's analysis of the density", "program": "our DFT code", "known_error": "In our tests on over 100 crystals, our DFT code's and VASP's mean charges of an element differed by 0.01 e in the median, and by about 0.3 e at most, in perchlorates, where our DFT code's match a calculation with all the electrons."}, "notes": ["Sites are numbered by element in the order of the structure's list, and are given only where an element's atoms differ by 0.05 e or more.", "A Bader charge is not an oxidation state: in a salt it's usually smaller, and in an alloy it also counts how the atoms share the space.", "Our own script averages the atoms' charges, and gives any maximum of the density on a bond between two like atoms of a non-metal or metalloid to those atoms.", "Electrons between the atoms, as in an electride, count as an atom's unless the density has a maximum there.", "The values leave out spin–orbit coupling.", "The remaining notes are on the crystal's structure and ground state.", "r²SCAN can give a metal moments that are too large, or that the real one lacks, and can choose the wrong order."], "caution": "The crystal's structure or ground state is in some doubt; see the notes after the results.", "values": {"mean_charges_e": {"Ni": 0.17, "Pt": -0.7, "Ga": 0.8}, "charges_of_unlike_sites_e": {"Ni1": 0.08, "Ni2": 0.22, "Pt1": -0.61, "Pt2": -0.91, "Pt3": -0.59}, "mean_basin_volumes_Å3": {"Ni": 10.9, "Pt": 17.3, "Ga": 10.5}}, "structure": {"cell": {"a": 3.807, "b": 3.834, "c": 7.218}, "sites": [["Ni", "1a", 0, 0, 0], ["Ni", "2s", 0.5, 0, 0.2433], ["Pt", "1c", 0, 0, 0.5], ["Pt", "1f", 0.5, 0.5, 0], ["Pt", "1h", 0.5, 0.5, 0.5], ["Ga", "2r", 0, 0.5, 0.2438]], "relaxed_in": "r²SCAN", "starting_structure": "a calculated one from the Alexandria database"}, "ground_state": {"method": "r²SCAN", "program": "our DFT code", "energy_above_hull_meV_per_atom": 14, "magnetic_order": "ferromagnetic", "kind_of_order_is_decided_in_this_method": false}, "notes_on_the_results": {"notes": ["The remaining notes are on the crystal's structure and ground state.", "The magnetic order is undecided, since the lowest states are too close to rank with confidence."]}, "run_times": {"this_property": ["Our DFT code, r²SCAN single point with Bader charges (8 atoms, 924 k-points, spin-polarised): 43 s on 16 vCPUs (AMD EPYC)."]}}